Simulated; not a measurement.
{"formula": "MnSiON", "space_group": "Pca2_1", "property": "dielectric response", "method": {"name": "r²SCAN+U (U = 1.7 eV on Mn) finite displacements for the vibrations and the Born charges, by forces and Berry phases, and HSE06 perturbation theory for the electronic permittivity, at 0 K, in its magnetic order", "program": "dft", "known_error": "In our tests of this method on magnetic insulators in which HSE06 gave a value, most of them with a U, the electronic permittivity was typically 5% from the measured one (12 crystals, whose mean errors reached 10%), and the static one typically 7% (15, many measured at room temperature, whose mean errors reached 21%)."}, "notes": ["Perturbation theory here doesn't take r²SCAN with spin, so the electronic permittivity is HSE06's, on the same structure.", "HSE06, or a U, can also open a gap in a crystal that is really a metal, and an insulator's response then doesn't apply to it.", "The indices and the reflectance, at normal incidence, hold well below the gap and above the vibrations, and the polarisability is by Clausius and Mossotti's relation. A single permittivity is a mean over directions, and the single index and the reflectance follow from the mean electronic permittivity. The principal indices are listed lowest first, and the birefringence is their spread.", "Tensors have x along a and y in the plane of a and b, and a Born tensor is that of the atom at its site's listed position, with a row for each direction of the field.", "The listed frequencies are harmonic, at Γ and transverse, with each degenerate set given once. Stability away from Γ wasn't calculated.", "The static permittivity is for a cell that keeps its shape, so it leaves out any part from a piezoelectric strain.", "The remaining notes are on the crystal's structure and ground state.", "r²SCAN can give a metal moments that are too large, or that the real one lacks, and can choose the wrong order."], "caution": "Some of these results are doubtful; see the notes after them.", "structure": {"cell": {"a": 6.37, "b": 6.754, "c": 4.165}, "sites": [["Mn", "4a", 0.109, 0.1138, 0], ["Si", "4a", 0.0922, 0.6476, 0.0721], ["O", "4a", 0.0731, 0.4306, 0.876], ["N", "4a", 0.0645, 0.1445, 0.4826]], "relaxed_in": "r²SCAN", "starting_structure": "a calculated one from the Open Quantum Materials Database"}, "values": {"static_permittivity": 10.9, "electronic_permittivity": 5.7, "ionic_permittivity": 5.24, "refractive_index": 2.39, "principal_refractive_indices": [2.338, 2.343, 2.479], "birefringence": 0.141, "reflectance_below_the_gap": 0.168, "electronic_polarisability_Å3_per_formula_unit": 7.87, "static_permittivity_tensor": [[9.71, 0, 0], [0, 11.5, 0], [0, 0, 11.6]], "electronic_permittivity_tensor": [[6.15, 0, 0], [0, 5.47, 0], [0, 0, 5.49]], "born_charges_e": [{"site": "Mn", "mean": 2.09, "tensor": [[2.23, 0.21, -0.35], [0.37, 1.71, 0], [0.02, -0.03, 2.32]]}, {"site": "Si", "mean": 2.73, "tensor": [[1.85, -0.11, -0.05], [0.5, 3.61, -0.29], [-0.19, 0.12, 2.73]]}, {"site": "O", "mean": -2.39, "tensor": [[-1.11, 0.18, -0.31], [-0.69, -3.39, -1.47], [-0.53, -1.15, -2.67]]}, {"site": "N", "mean": -2.42, "tensor": [[-2.97, 0.47, 0.58], [0.3, -1.92, -0.32], [0.27, -0.23, -2.38]]}], "infrared_active_frequencies_cm-1": [74, 103, 110, 141, 144, 152, 157, 173, 178, 182, 212, 280, 288, 320, 331, 344, 396, 400, 415, 437, 456, 468, 477, 492, 542, 660, 664, 881, 883, 904, 952, 970, 974], "permittivity_that_each_adds": [0.0, 0.34, 0.01, 0.0, 0.31, 0.06, 0.42, 0.37, 0.08, 0.02, 0.11, 0.45, 0.25, 0.01, 0.09, 0.0, 0.14, 0.26, 0.62, 0.21, 0.01, 0.3, 0.02, 0.24, 0.03, 0.01, 0.02, 0.3, 0.09, 0.12, 0.07, 0.29, 0.01], "other_optical_frequencies_cm-1": [61, 113, 153, 177, 209, 317, 339, 443, 468, 535, 881, 964], "highest_polar_longitudinal_frequency_cm-1": 1068}, "ground_state": {"method": "r²SCAN", "program": "dft", "energy_above_hull_meV_per_atom": 548, "magnetic_order": "antiferromagnetic"}, "notes_on_the_results": {"notes": ["For one entry of the Born tensor of the site O, r²SCAN+U, on its own structure, gives 0.18 e and HSE06 gives −2.06 e. So large a difference is rare in our runs, and either calculation's Born charges may be far off, as may any figure that rests on them.", "In r²SCAN the gap is under 0.3 eV, so the crystal was relaxed again in r²SCAN+U, with a U of 1.7 eV on Mn. These results are for that crystal, and the structure that is given is the one from which it began. The new cell is 20.5% larger, and its gap on the k-mesh is 1.09 eV.", "Of the 5.24 that the ions add to the mean permittivity, 0.62 comes from the vibration at 415 cm⁻¹ (kinetic energy 50% N, 25% O and 23% Si), 0.45 from that at 280 cm⁻¹ (64% Mn, 22% O and 10% Si) and 0.42 from that at 157 cm⁻¹ (75% Mn and 14% N). The lowest vibration that adds 0.1 or more is at 103 cm⁻¹ (92% Mn), and adds 0.34. The polar vibrations' mean frequency, weighted by what each adds and taken over inverse squares, is 223 cm⁻¹.", "The lowest optical vibration's kinetic energy is 47% Si, 31% O and 17% Mn, and the highest one's 62% N and 35% Si.", "In r²SCAN+U the crystal relaxed again to a c axis 18% longer than the given structure's. So the given structure's own values may differ.", "The crystal has no gap in r²SCAN, and a separate run found one of 0.24 eV in HSE06.", "Where the gap without exact exchange is narrow or closed, as it is here, HSE06's electronic permittivity can be far off.", "For comparison, the crystal was relaxed again and calculated wholly in PBEsol, with a U of 3.9 eV on Mn. Against the new cell's, its volume there is 1.0% smaller. Its gap on the k-mesh is then 0.39 eV. That gives a mean electronic permittivity of 12.61 and no firm static one, with the lowest vibration at 140i cm⁻¹. That relaxation, and any run in PBEsol with phonons or Berry phases, count in this record's times, but not in its values.", "The remaining notes are on the crystal's structure and ground state.", "Started from a learned potential's guess instead, DFT relaxes the crystal into another form, with space group Pca2_1 and 13.12 Å³ per atom, which is 50 meV per atom lower, and which the energy above the hull doesn't count.", "The ground state's bands, in r²SCAN, touch or overlap only slightly, and that functional can close a real gap."]}, "run_times": {"this_property": ["r²SCAN+U single point, 2 runs (32 atoms, 24 k-points, spin-polarised): 24 s each on 4 vCPUs (AMD EPYC).", "r²SCAN+U single point (32 atoms, 108 k-points, spin-polarised): 27 s on 16 vCPUs (AMD EPYC).", "r²SCAN+U search for the lowest filling of the orbitals (32 atoms, 8 k-points, spin-polarised, light settings): 16 s on 4 vCPUs (AMD EPYC).", "r²SCAN+U relaxation, 2 runs (32 atoms, spin-polarised): 15 s (40 k-points, 2 steps) and 82 s (60 k-points, 18 steps) on 16 vCPUs (AMD EPYC).", "r²SCAN+U single point with band energies, 3 runs (32 atoms, 108 k-points, spin-polarised): from 27 s (bands at 8 k-points) to 63 s (bands at 62 k-points) on 16 vCPUs (AMD EPYC), summing to 2.1 min.", "r²SCAN+U finite-difference Γ-point phonons with their ground state (32 atoms, 60 k-points, spin-polarised): 9.0 min on 16 vCPUs (AMD EPYC).", "r²SCAN+U single point with Berry-phase polarisation, 25 runs (32 atoms, 120 k-points, spin-polarised): 18 to 86 s each on 16 vCPUs (AMD EPYC), summing to 30 min.", "HSE06 single point (32 atoms, 24 k-points, spin-polarised): 79 s on 16 vCPUs (AMD EPYC).", "HSE06 DFPT permittivity and Born charges with their ground state (32 atoms, 24 k-points, further k-points of its own for the field's response, spin-polarised): 8.3 min on 32 vCPUs (AMD EPYC).", "PBEsol+U single point, 2 runs (32 atoms, 24 k-points, spin-polarised): 22 to 24 s each on 4 vCPUs (AMD EPYC).", "PBEsol+U single point, 2 runs (32 atoms, 96 k-points, spin-polarised): 31 to 32 s each on 16 vCPUs (AMD EPYC).", "PBEsol+U search for the lowest filling of the orbitals (32 atoms, 6 k-points, spin-polarised, light settings): 44 s on 4 vCPUs (AMD EPYC).", "PBEsol+U relaxation (32 atoms, 40 k-points, spin-polarised, 9 steps): 39 s on 16 vCPUs (AMD EPYC).", "PBEsol+U single point with band energies, 3 runs (32 atoms, 96 k-points, spin-polarised): from 25 s (bands at 14 k-points) to 85 s (bands at 85 k-points) on 16 vCPUs (AMD EPYC), summing to 2.3 min.", "PBEsol+U DFPT Γ-point phonons, permittivity and Born charges with their ground state (32 atoms, 96 k-points, further k-points of its own for the field's response, spin-polarised): 7.3 min on 16 vCPUs (AMD EPYC).", "Together these used 20 vCPU-hours."]}}